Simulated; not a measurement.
{"series": "H on the dangling bonds in a stack of Al₂O₃ on GaN(0001)", "what_changes": "the site", "about": "These values are gathered from the members' own records, and the series may have further members that aren't given here. A pair of members is compared in the methods that have both. The methods disagree on it if two put it in opposite orders, each by more than any stated margin, and it's otherwise too close to tell if one is within that margin. Signs are counted likewise. A percentage is null where the mean size is within the margin. Agreement between methods doesn't show that they're right.", "quantities": [{"quantity": "the binding energy against the free atoms or radicals, in eV, with the Fermi level at mid-gap in GaN", "methods_and_checks": ["Plane-wave PAW DFT, with waves that fade out about a cutoff of 510 eV and end at 561, the one k-point (¼, ¼, ¼) and 0.01 eV of Gaussian smearing. The meta-GGA r²SCAN and the screened hybrid HSE06 each relaxed all the atoms, at a fixed lattice. The learned potential PET-MAD proposed the forms. Each defect is in its lowest held charge, and a group such as OH is whole unless a note says otherwise. A layer's band edges are calculated apart, in the same functional on a k-mesh, and lined up by the potential at its inner atoms. They are the bulk material's, and lack a thin layer's confinement, though a monolayer's are those of the lone sheet. A crystal's have r²SCAN's shift from spin–orbit coupling, which nothing else has, and a glass's lie in the tails of its bands. Against 10 measured activation energies of H₂'s reaction with dangling bonds and of the H's loss, with zero-point terms, HSE06 was 0.35 eV off on average (16% of their size). That missed our marks, but beat predicting no change between like cases. The others' mean misses were: HISS 0.36 eV (17%), r²SCAN 0.39 eV (18%). At the Si and Ge of a channel, its barriers counted from H₂ in the gas were on average 0.33 eV too low (21%), and its energies to free an H atom 0.48 eV too high (18%). Some of the measured barriers count from H₂ dissolved in the oxide, which could move that first error by 0.1 eV (6%) either way. Those are all in Si, SiGe, SiC or SiO₂, and no other material's, passivant's or step's energy was checked. r²SCAN's anharmonic X–H stretches were on average 2.6% from 12 measured ones, some of them on free surfaces. That failed our check, as it did no better between like cases than predicting no change. Against 10 measured levels of dangling bonds at Si and SiC under SiO₂, HSE06 was 0.58 eV off on average (28% of the gap). That failed our check, as it did no better between like cases than predicting no change. On Si its +1/0 levels were on average 0.31 eV too low (28%), and its 0/−1 levels 0.13 eV too high (12%). On SiC those of a C adatom over a second-layer C, which may not be the measured centre, were 2.01 eV too high (62%). On the hollow site, which was tried afterwards, its +1/0 level was 0.43 eV too low (13%), and its 0/−1 level 0.92 eV too high (28%). Against 46 measured levels of main-group defects in bulk crystals, placed in the middle of such stacks' channels, HSE06 gave a value for 43, and was 0.13 eV off on average (7% of the gap). That missed our marks, but beat predicting no change between like cases. Against 24 measured levels of transition metals placed likewise, HSE06 was 0.18 eV off on average (13% of the gap). That passed our check. Against 9 measured levels in insulators, which are less surely assigned, HSE06 gave a value for 7, and was 0.54 eV off on average (8% of the insulator's calculated gap), mostly too low. That missed our marks, but beat predicting no change between like cases. Against 36 measured valence offsets at insulators, HSE06 was 0.73 eV off on average (36% of their size), mostly too low. That missed our marks, but beat predicting no change between like cases. HSE06's isotropic hyperfine couplings were a median of 22% from 9 measured ones. That missed our marks, but beat predicting no change between like cases. For Al₂O₃ on GaN(0001), the HSE06 barrier for holes from GaN into amorphous Al₂O₃, at its (0001) face, is 0.65 eV (60%) under the median of 5 laboratories' measurements, which span 1.4 eV. For Al₂O₃ on GaN(0001), the HSE06 barrier for holes from GaN into amorphous Al₂O₃, at its (000-1) face, is 0.56 eV (28%) under one laboratory's measurement. For Al₂O₃ on GaN(0001), the HSE06 barrier for electrons from GaN into amorphous Al₂O₃, at its (0001) face, is 0.40 eV (18%) under one laboratory's measurement. On Al₂O₃ on GaN(0001): The disorder of so small a cell leaves a built-in field of about 0.9 V/nm in the film, in HSE06, which shifts its levels with depth. The Al₂O₃ has partly ordered, following the crystal, with its O in five planes, so it is no true glass, though its band edges are taken as the glass's."], "members": [{"member": "a dangling bond on N, backed by three Ga, at H166, 1.2 Å into the GaN from interface 2, the N face, (000-1), of GaN under Al₂O₃", "note": "At mid-gap HSE06 has the charge −1 when bare, and 0 with the passivant.", "HSE06": 4.48, "HISS": 4.51, "r²SCAN": 4.32}, {"member": "a dangling bond on N, backed by three Ga, at H167, 1.3 Å into the GaN from interface 2, the N face, (000-1), of GaN under Al₂O₃", "note": "At mid-gap HSE06 has the charge −1 when bare, and 0 with the passivant.", "HSE06": 4.56, "HISS": 4.6, "r²SCAN": 4.4}, {"member": "a dangling bond on N, backed by three Ga, at H168, 1.3 Å into the GaN from interface 2, the N face, (000-1), of GaN under Al₂O₃", "note": "At mid-gap HSE06 has the charge −1 when bare, and 0 with the passivant.", "HSE06": 4.73, "HISS": 4.77, "r²SCAN": 4.57}], "agreement": {"margin": 0.05, "all methods": {"on_each_member's_sign": {"agree": 3, "disagree": 0}, "on_each_pair's_order": {"agree": 3, "disagree": 0}}, "HISS against HSE06": {"on_each_member's_sign": {"agree": 3, "disagree": 0}, "on_each_pair's_order": {"agree": 3, "disagree": 0}, "mean_difference": 0.0367, "mean_absolute_difference_as_percent_of_the_mean_size": 0.8, "mean_absolute_difference_in_changes_between_members_as_percent_of_their_mean_size": 4.0}, "r²SCAN against HSE06": {"on_each_member's_sign": {"agree": 3, "disagree": 0}, "on_each_pair's_order": {"agree": 3, "disagree": 0}, "mean_difference": -0.16, "mean_absolute_difference_as_percent_of_the_mean_size": 3.5, "mean_absolute_difference_in_changes_between_members_as_percent_of_their_mean_size": 0.0}}}, {"quantity": "the energy that passivation takes up, in eV, with atoms exchanged with their elements and the Fermi level at mid-gap in GaN", "methods_and_checks": ["Plane-wave PAW DFT, with waves that fade out about a cutoff of 510 eV and end at 561, the one k-point (¼, ¼, ¼) and 0.01 eV of Gaussian smearing. The meta-GGA r²SCAN and the screened hybrid HSE06 each relaxed all the atoms, at a fixed lattice. The learned potential PET-MAD proposed the forms. Each defect is in its lowest held charge, and a group such as OH is whole unless a note says otherwise. A layer's band edges are calculated apart, in the same functional on a k-mesh, and lined up by the potential at its inner atoms. They are the bulk material's, and lack a thin layer's confinement, though a monolayer's are those of the lone sheet. A crystal's have r²SCAN's shift from spin–orbit coupling, which nothing else has, and a glass's lie in the tails of its bands. Against 10 measured activation energies of H₂'s reaction with dangling bonds and of the H's loss, with zero-point terms, HSE06 was 0.35 eV off on average (16% of their size). That missed our marks, but beat predicting no change between like cases. The others' mean misses were: HISS 0.36 eV (17%), r²SCAN 0.39 eV (18%). At the Si and Ge of a channel, its barriers counted from H₂ in the gas were on average 0.33 eV too low (21%), and its energies to free an H atom 0.48 eV too high (18%). Some of the measured barriers count from H₂ dissolved in the oxide, which could move that first error by 0.1 eV (6%) either way. Those are all in Si, SiGe, SiC or SiO₂, and no other material's, passivant's or step's energy was checked. r²SCAN's anharmonic X–H stretches were on average 2.6% from 12 measured ones, some of them on free surfaces. That failed our check, as it did no better between like cases than predicting no change. Against 10 measured levels of dangling bonds at Si and SiC under SiO₂, HSE06 was 0.58 eV off on average (28% of the gap). That failed our check, as it did no better between like cases than predicting no change. On Si its +1/0 levels were on average 0.31 eV too low (28%), and its 0/−1 levels 0.13 eV too high (12%). On SiC those of a C adatom over a second-layer C, which may not be the measured centre, were 2.01 eV too high (62%). On the hollow site, which was tried afterwards, its +1/0 level was 0.43 eV too low (13%), and its 0/−1 level 0.92 eV too high (28%). Against 46 measured levels of main-group defects in bulk crystals, placed in the middle of such stacks' channels, HSE06 gave a value for 43, and was 0.13 eV off on average (7% of the gap). That missed our marks, but beat predicting no change between like cases. Against 24 measured levels of transition metals placed likewise, HSE06 was 0.18 eV off on average (13% of the gap). That passed our check. Against 9 measured levels in insulators, which are less surely assigned, HSE06 gave a value for 7, and was 0.54 eV off on average (8% of the insulator's calculated gap), mostly too low. That missed our marks, but beat predicting no change between like cases. Against 36 measured valence offsets at insulators, HSE06 was 0.73 eV off on average (36% of their size), mostly too low. That missed our marks, but beat predicting no change between like cases. HSE06's isotropic hyperfine couplings were a median of 22% from 9 measured ones. That missed our marks, but beat predicting no change between like cases. For Al₂O₃ on GaN(0001), the HSE06 barrier for holes from GaN into amorphous Al₂O₃, at its (0001) face, is 0.65 eV (60%) under the median of 5 laboratories' measurements, which span 1.4 eV. For Al₂O₃ on GaN(0001), the HSE06 barrier for holes from GaN into amorphous Al₂O₃, at its (000-1) face, is 0.56 eV (28%) under one laboratory's measurement. For Al₂O₃ on GaN(0001), the HSE06 barrier for electrons from GaN into amorphous Al₂O₃, at its (0001) face, is 0.40 eV (18%) under one laboratory's measurement. On Al₂O₃ on GaN(0001): The disorder of so small a cell leaves a built-in field of about 0.9 V/nm in the film, in HSE06, which shifts its levels with depth. The Al₂O₃ has partly ordered, following the crystal, with its O in five planes, so it is no true glass, though its band edges are taken as the glass's."], "members": [{"member": "a dangling bond on N, backed by three Ga, at H166, 1.2 Å into the GaN from interface 2, the N face, (000-1), of GaN under Al₂O₃", "note": "At mid-gap HSE06 has the charge −1 when bare, and 0 with the passivant.", "HSE06": -2.22, "HISS": -2.25, "r²SCAN": -1.99}, {"member": "a dangling bond on N, backed by three Ga, at H167, 1.3 Å into the GaN from interface 2, the N face, (000-1), of GaN under Al₂O₃", "note": "At mid-gap HSE06 has the charge −1 when bare, and 0 with the passivant.", "HSE06": -2.3, "HISS": -2.34, "r²SCAN": -2.07}, {"member": "a dangling bond on N, backed by three Ga, at H168, 1.3 Å into the GaN from interface 2, the N face, (000-1), of GaN under Al₂O₃", "note": "At mid-gap HSE06 has the charge −1 when bare, and 0 with the passivant.", "HSE06": -2.46, "HISS": -2.51, "r²SCAN": -2.24}], "agreement": {"margin": 0.05, "all methods": {"on_each_member's_sign": {"agree": 3, "disagree": 0}, "on_each_pair's_order": {"agree": 3, "disagree": 0}}, "HISS against HSE06": {"on_each_member's_sign": {"agree": 3, "disagree": 0}, "on_each_pair's_order": {"agree": 3, "disagree": 0}, "mean_difference": -0.04, "mean_absolute_difference_as_percent_of_the_mean_size": 1.7, "mean_absolute_difference_in_changes_between_members_as_percent_of_their_mean_size": 8.3}, "r²SCAN against HSE06": {"on_each_member's_sign": {"agree": 3, "disagree": 0}, "on_each_pair's_order": {"agree": 3, "disagree": 0}, "mean_difference": 0.227, "mean_absolute_difference_as_percent_of_the_mean_size": 9.7, "mean_absolute_difference_in_changes_between_members_as_percent_of_their_mean_size": 4.2}}}]}